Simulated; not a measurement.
{"formula": "Ba3UZr2O9", "space_group": "P-3m1", "property": "relaxed structure and formation energy", "method": {"name": "r²SCAN+U (U = 1 eV on uranium)", "program": "dft", "known_error": "On oxides and halides of Ce and uranium in our tests, it missed measured formation enthalpies by 0.04 eV per atom on average."}, "notes": ["A learned potential took the relaxation's first steps, and DFT finished it. No distortion of lower symmetry was looked for, except any that an order of spins or orbitals brings, so the crystal may be unstable against one.", "The values with spin–orbit coupling rest on a further run, with no atom moved and the spins started along c. All the others leave it out.", "The hull is built from a list of measured and predicted phases of these elements, in the same method. Most of those were relaxed by a learned potential and then loosely by DFT, which in a few left the potential's cell as it was.", "The energies of the metals with a U, and of O₂, F₂ and Cl₂, each have a shift that is fitted to measured formation enthalpies.", "A label such as Ba1 counts that element's sites, in the structure's order.", "Our list of phases has no other structure of this formula, so none was compared.", "The moments on uranium are the spins alone, without the orbital moment, which opposes the spin and is usually as large or larger. The real moments on uranium, and their order, may be quite different, or they may vanish.", "Uranium has no stable isotope, so this crystal is radioactive.", "The formation energy isn't corrected for spin–orbit coupling.", "In our tests on UO₂, CeO₂ and CeF₃, the gap in r²SCAN+U was about 1 to 3 eV too narrow (against the measured gaps in Chen and Kaltsoyannis, J. Phys. Chem. C 126, 11426, 2022; Lukens et al., Chemical Science, 2023; and Itoh et al., Journal of Luminescence, 2009).", "With spin–orbit coupling a gap in r²SCAN+U is usually too narrow, so it needn't be nearer the real one than the gap without.", "r²SCAN+U can choose the wrong magnetic order, or give one to a crystal that really has none."], "caution": "Some of these results are doubtful; see the notes after them.", "structure": {"cell": {"a": 6.05, "c": 7.478}, "sites": [["Ba", "1a", 0, 0, 0], ["Ba", "2d", "1/3", "2/3", 0.3236], ["U", "1b", 0, 0, 0.5], ["Zr", "2d", "1/3", "2/3", 0.8395], ["O", "3e", 0.5, 0, 0], ["O", "6i", 0.1712, 0.8288, 0.6776]], "relaxed_in": "r²SCAN+U (U = 1 eV on uranium)", "before_relaxation": {"source": "a calculated one from the Alexandria database", "space_group": "P-3m1", "cell": {"a": 6.1, "c": 7.492}, "sites": [["Ba", "1a", 0, 0, 0], ["Ba", "2d", "1/3", "2/3", 0.327], ["U", "1b", 0, 0, 0.5], ["Zr", "2d", "1/3", "2/3", 0.8395], ["O", "3e", 0.5, 0, 0], ["O", "6i", 0.1693, 0.8307, 0.672]]}}, "values": {"formation_energy_eV_per_atom": -3.583, "energy_above_hull_meV_per_atom": 20, "band_gap_eV": 1.05, "gap_is_direct": true, "least_direct_gap_eV": 1.05, "density_g_per_cm3": 6.84, "volume_Å3_per_atom": 15.8, "magnetic_order": "ferromagnetic", "kind_of_order_is_decided_in_this_method": false, "net_moment_μB_per_formula_unit": 2.0, "band_gap_with_spin_orbit_eV": 0.81, "dimensions_of_bonding": 3, "is_polar": false, "nearest_neighbours_Å": {"Zr–O": 2.09, "U–O": 2.23, "Ba–O": 2.98}, "neighbours": {"Ba1": "12 O (6 at 3.01 and 6 at 3.03 Å) [BaO₁₂ cuboctahedron]", "Ba2": "12 O (3 at 2.98, 6 at 3.03 and 3 at 3.15 Å) [BaO₁₂ cuboctahedron]", "U": "6 O at 2.23 Å [UO₆ octahedron]", "Zr": "6 O (3 at 2.09 and 3 at 2.12 Å) [ZrO₆ octahedron]", "O1": "2 Zr at 2.12 Å (180° apart) and 4 Ba (2 at 2.98 and 2 at 3.03 Å)", "O2": "1 Zr at 2.09 Å, 1 U at 2.23 Å and 4 Ba (1 at 3.01, 2 at 3.03 and 1 at 3.15 Å)"}, "shortest_distances_of_other_pairs_Å": {"Ba–Zr": 3.62, "Ba–U": 3.73}, "lowest_mixture_of_other_formulas": [{"formula": "BaZrO3", "space_group": "Pm-3m", "share_of_atoms": 0.667, "formation_energy_eV_per_atom": -3.685, "structure_is_from": "the Materials Project"}, {"formula": "BaUO3", "space_group": "Pnma", "share_of_atoms": 0.333, "formation_energy_eV_per_atom": -3.439, "structure_is_from": "the Materials Project"}], "energy_above_that_mixture_meV_per_atom": 20}, "notes_on_the_results": {"notes": ["Another state ties with parallel spins, which are shown by convention.", "The lowest orders that were compared lie within 1 meV per magnetic atom of each other, so in this method the crystal would order only below about 10 K, if at all, unless other pairs of spins couple more strongly.", "Through its 12 O, Ba1 shares faces with 6 Ba, 2 U and 6 Zr, and corners with 12 Ba. Through its 12 O, Ba2 shares faces with 6 Ba, 3 U and 5 Zr, and corners with 12 Ba. Through its 6 O, U shares faces with 8 Ba, and corners with 6 Zr. Through its 6 O, Zr shares faces with 8 Ba, and corners with 3 U and 3 Zr (Zr–O–Zr 180°).", "The formation energy is relative to bcc Ba, uranium's fitted energy, ω-Zr (not its usual form) and O₂'s fitted energy.", "The magnetic order is undecided, since the lowest states are too close to rank with confidence.", "The gap depends on the order: in r²SCAN+U and on the same k-points, another state, with opposed spins and no net moment, has a gap that is 0.06 eV wider.", "Occupations of the f shells' natural orbitals, out of 1 for each spin, with U = 1 eV on uranium: U, majority 0.99, 0.98, 0.14 × 2, 0.09, 0.05 × 2 and minority 0.11 × 2, 0.10, 0.05 × 2, 0.04, 0.00. These 5f orbitals are found without spin–orbit coupling, which would mix them, so the real states are combinations of them.", "The electrons with a U may settle in several states, and this is the lowest that a search found in this cell.", "The band gap is direct, at Γ. Both edges of the gap belong to the majority spin."]}, "run_times": {"relaxation_and_ground_state": ["The learned potential PET-OMat, first guess at the structure, which DFT may not use (15 atoms): 8 s on 4 vCPUs (AMD EPYC).", "r²SCAN+U single point, 11 runs: from 11 s (15 atoms, 36 k-points, light settings) to 93 s (15 atoms, 144 k-points, spin-polarised) on 4 vCPUs (Intel Xeon), summing to 7.5 min.", "r²SCAN+U single point, 3 runs (30 atoms, spin-polarised): from 22 s (32 k-points, light settings) to 27 s (18 k-points, light settings) on 16 vCPUs (Intel Xeon), summing to 73 s.", "r²SCAN+U search for the lowest filling of the orbitals, 2 runs (15 atoms, 18 k-points, spin-polarised, light settings): 24 to 30 s each on 4 vCPUs (Intel Xeon).", "r²SCAN+U relaxation (15 atoms, 100 k-points, spin-polarised, 9 steps): 1.7 min on 16 vCPUs (Intel Xeon).", "r²SCAN+U single point with band energies (15 atoms, 144 k-points, bands at 38 k-points, spin-polarised): 34 s on 16 vCPUs (Intel Xeon).", "r²SCAN+U single point with band energies, 2 runs (15 atoms, spin-polarised): 54 s (36 k-points, bands at 8 k-points) and 96 s (144 k-points, bands at 3 k-points) on 4 vCPUs (Intel Xeon).", "r²SCAN+U+SOC single point with band energies, 2 runs (15 atoms, 36 k-points): 53 s (bands at 8 k-points) and 1.9 min (with a search for the band edges over many further k-points) on 16 vCPUs (Intel Xeon).", "Together these used 2.4 vCPU-hours."]}}